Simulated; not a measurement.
{"series": "Planar faults in hcp Y", "what_changes": "the fault or slip", "about": "These values are gathered from the members' own records, and the series may have further members that aren't given here. A pair of members is compared in the methods that have both. The methods disagree on it if two put it in opposite orders, each by more than any stated margin, and it's otherwise too close to tell if one is within that margin. Signs are counted likewise. A percentage is null where the mean size is within the margin. Agreement between methods doesn't show that they're right.", "quantities": [{"quantity": "the fault's energy, in mJ/m²", "methods_and_checks": [{"for": ["I1 stacking fault on (0 0 0 1)", "I2 stacking fault on (0 0 0 1)", "I3 (T2) stacking fault on (0 0 0 1)", "extrinsic stacking fault on (0 0 0 1)", "inclusion of four cubically stacked layers on (0 0 0 1)"], "about": "r²SCAN relaxed a member in the DFT code, with plane waves and PAW, and any other functional is a single point on that structure, scaled to its own volume but for HSE06 and TASK. Against measured intrinsic faults in eight fcc metals, three of them from compilations, the median error was 7% (11 mJ/m²) in r²SCAN, 9% in PBEsol and 21% in RPBE. Other stackings weren't checked, nor any hcp metal but Co."}, {"for": ["coherent twin boundary on (1 0 -1 1)", "coherent twin boundary on (1 0 -1 2)"], "about": "r²SCAN relaxed a member in the DFT code, with plane waves and PAW, and any other functional is a single point on that structure, scaled to its own volume but for HSE06 and TASK. Boundaries of this sort haven't been checked against measurements."}], "members": [{"member": "I1 stacking fault on (0 0 0 1)", "r2SCAN": 63.6, "PBEsol": 16.1, "RPBE": 45.5, "LDA": -9.2}, {"member": "I2 stacking fault on (0 0 0 1)", "r2SCAN": 140.0, "PBEsol": 61.5, "RPBE": 103.0, "LDA": 27.1}, {"member": "I3 (T2) stacking fault on (0 0 0 1)", "r2SCAN": 132.0, "PBEsol": 41.3, "RPBE": 96.0, "LDA": -8.8}, {"member": "coherent twin boundary on (1 0 -1 1)", "r2SCAN": 58.2, "PBEsol": 55.7, "RPBE": 67.9, "LDA": 45.2}, {"member": "coherent twin boundary on (1 0 -1 2)", "r2SCAN": 117.0, "PBEsol": 129.0, "RPBE": 134.0, "LDA": 120.0}, {"member": "extrinsic stacking fault on (0 0 0 1)", "r2SCAN": 220.0, "PBEsol": 102.0, "RPBE": 163.0, "LDA": 47.5}, {"member": "inclusion of four cubically stacked layers on (0 0 0 1)", "r2SCAN": 297.0, "PBEsol": 145.0, "RPBE": 221.0, "LDA": 75.9}], "agreement": {"margin": 2.0, "all methods": {"on_each_member's_sign": {"agree": 5, "disagree": 2}, "on_each_pair's_order": {"agree": 13, "disagree": 7, "too_close_to_tell": 1}}, "PBEsol against r2SCAN": {"on_each_member's_sign": {"agree": 7, "disagree": 0}, "on_each_pair's_order": {"agree": 16, "disagree": 5}, "mean_difference": -68.2, "mean_absolute_difference_as_percent_of_the_mean_size": 48.8, "mean_absolute_difference_in_changes_between_members_as_percent_of_their_mean_size": 72.8}, "RPBE against r2SCAN": {"on_each_member's_sign": {"agree": 7, "disagree": 0}, "on_each_pair's_order": {"agree": 18, "disagree": 3}, "mean_difference": -28.2, "mean_absolute_difference_as_percent_of_the_mean_size": 24.4, "mean_absolute_difference_in_changes_between_members_as_percent_of_their_mean_size": 41.0}, "LDA against r2SCAN": {"on_each_member's_sign": {"agree": 5, "disagree": 2}, "on_each_pair's_order": {"agree": 13, "disagree": 7, "too_close_to_tell": 1}, "mean_difference": -104.0, "mean_absolute_difference_as_percent_of_the_mean_size": 71.6, "mean_absolute_difference_in_changes_between_members_as_percent_of_their_mean_size": 100.7}}}]}